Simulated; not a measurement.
{"formula": "NaTlTcCl6", "space_group": "P-31c", "property": "effective masses", "method": {"name": "r²SCAN+rVV10 without spin–orbit coupling or phonons, as the bare bands' conductivity masses, averaged over each edge's carriers at 300 K", "program": "The DFT code and BoltzTraP2 26.3.1"}, "notes": ["A carrier's mass is the harmonic mean over directions.", "The distance to the next band is the least at one k-point, among the states within 0.1 eV of the edge.", "The masses are averaged over magnetic domains.", "Spin–orbit coupling on its heavy atoms can change the masses markedly.", "The moments are held in their order, which a real crystal may have lost at 300 K. Another order, even of nearly the same energy, can halve or double a heavy mass.", "The remaining notes are on the crystal's structure and ground state.", "Without a U, the gap in r²SCAN+rVV10 of a compound with moments on an open d shell can be several times too narrow.", "r²SCAN+rVV10 can choose the wrong magnetic order, or give one to a crystal that really has none."], "caution": "Some of these results are doubtful; see the notes after them.", "structure": {"cell": {"a": 6.816, "c": 12.665}, "sites": [["Na", "2c", "1/3", "2/3", 0.25], ["Tl", "2b", 0, 0, 0], ["Tc", "2d", "2/3", "1/3", 0.25], ["Cl", "12i", 0.0437, 0.393, 0.6412]], "relaxed_in": "r²SCAN+rVV10", "starting_structure": "a calculated one from the Alexandria database"}, "values": {"electron_mass_mₑ": 8.4, "electron_masses_by_direction_mₑ": {"in the ab plane": 8.4, "along c": 8.2}, "electron_density_of_states_mass_mₑ": 7.3, "effective_density_of_conduction_states_at_300_K_per_cm3": 4.9e+20, "distance_to_the_next_conduction_band_of_its_spin_eV": 0.0, "hole_mass_mₑ": 2.2, "hole_masses_by_direction_mₑ": {"in the ab plane": 3.0, "along c": 1.4}, "hole_density_of_states_mass_mₑ": 3.8, "effective_density_of_valence_states_at_300_K_per_cm3": 1.9e+20, "distance_to_the_next_valence_band_of_its_spin_eV": 0.0}, "ground_state": {"method": "r²SCAN+rVV10", "program": "dft", "energy_above_hull_meV_per_atom": 63, "magnetic_order": "antiferromagnetic"}, "notes_on_the_results": {"notes": ["The magnetic cell is twice as large as the crystal's primitive cell. That folds the bands, so the next band can be the same one, brought from another wavevector.", "A check of the slopes at some points suggests that the interpolation makes the electrons about 11% too heavy."], "on_the_method": {"known_error": "We have no test on magnets or on bands as narrow as its electrons', whose masses depend strongly on the functional, and whose real carriers often hop as small polarons."}}, "run_times": {"this_property": ["r²SCAN+rVV10 single point with band energies, 9 runs (36 atoms, 54 k-points, spin-polarised): from 56 s (bands at 20 k-points) to 6.2 min (bands at 160 k-points) on 16 vCPUs, summing to 37 min.", "BoltzTraP2, band interpolation and Boltzmann transport (36 atoms, 26 bands, 595 irreducible k-points): 16 s on 4 vCPUs (AMD EPYC).", "Together these used 9.8 vCPU-hours."]}}